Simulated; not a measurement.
{"formula": "La3AlN", "space_group": "Pm-3m", "property": "relaxed structure and formation energy", "method": {"name": "r²SCAN+rVV10", "program": "dft", "known_error": "On compounds with a large volume per atom in our tests, it missed measured formation enthalpies by 0.06 eV per atom and volumes by 1.7% on average."}, "notes": ["A learned potential took the relaxation's first steps, and DFT finished it. No distortion of lower symmetry was looked for, except any that an order of spins or orbitals brings, so the crystal may be unstable against one.", "The hull is built from a list of measured and predicted phases of these elements, in the same method. Most of those were relaxed by a learned potential and then loosely by DFT, which in a few left the potential's cell as it was.", "The states at the Fermi level are averaged over about 0.1 eV.", "The formation energy is relative to double hcp La, fcc Al and N₂ molecules.", "Our list of phases has no other structure of this formula, so none was compared."], "structure": {"cell": {"a": 5.082}, "sites": [["La", "3c", 0, 0.5, 0.5], ["Al", "1a", 0, 0, 0], ["N", "1b", 0.5, 0.5, 0.5]], "relaxed_in": "r²SCAN+rVV10", "before_relaxation": {"source": "a calculated one from the Materials Project", "space_group": "Pm-3m", "cell": {"a": 5.098}, "sites": [["La", "3c", 0, 0.5, 0.5], ["Al", "1a", 0, 0, 0], ["N", "1b", 0.5, 0.5, 0.5]]}}, "values": {"formation_energy_eV_per_atom": -0.906, "energy_above_hull_meV_per_atom": 0, "cohesive_energy_eV_per_atom": 5.15, "band_gap_eV": 0.0, "states_at_fermi_level_per_eV_per_atom": 0.46, "unenhanced_sommerfeld_coefficient_mJ_per_K2_per_mol_of_atoms": 1.08, "density_g_per_cm3": 5.79, "volume_Å3_per_atom": 26.26, "magnetic_order": "none", "dimensions_of_bonding": 3, "is_polar": false, "nearest_neighbours_Å": {"La–N": 2.54, "La–Al": 3.59}, "neighbours": {"La": "2 N at 2.54 Å (180° apart), 8 La at 3.59 Å and 4 Al at 3.59 Å", "Al": "12 La at 3.59 Å [cuboctahedron]", "N": "6 La at 2.54 Å [NLa₆ octahedron]"}, "lowest_mixture_of_other_formulas": [{"formula": "La9Al3N2", "space_group": "P-3m1", "share_of_atoms": 0.56, "formation_energy_eV_per_atom": -0.679, "structure_is_from": "Alexandria"}, {"formula": "La4N3", "space_group": "R-3m", "share_of_atoms": 0.28, "formation_energy_eV_per_atom": -1.388, "structure_is_from": "OQMD"}, {"formula": "LaAl", "space_group": "Cmcm", "share_of_atoms": 0.16, "formation_energy_eV_per_atom": -0.467, "structure_is_from": "the Materials Project"}], "energy_above_that_mixture_meV_per_atom": -62}, "notes_on_the_results": {"notes": ["The relaxed crystal is itself among the listed phases, one from the Materials Project, and the Materials Project or the COD lists a sample in its space group.", "No lower state came from starting with parallel spins."]}, "run_times": {"relaxation_and_ground_state": ["r²SCAN+rVV10 single point, 5 runs (5 atoms): from 2 s (256 k-points, light settings) to 19 s (5×5×5 k-mesh, spin-polarised) on 4 vCPUs, summing to 37 s.", "r²SCAN+rVV10 relaxation (5 atoms, 500 k-points, 4 steps): 16 s on 4 vCPUs (AMD EPYC).", "r²SCAN+rVV10 single point with band energies (5 atoms, 500 k-points, bands at 78 k-points): 6 s on 4 vCPUs (AMD EPYC).", "Together these used 3.9 vCPU-minutes."]}}